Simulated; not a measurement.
{"material": "P-6m2 NbN(10-11) on I4/mcm CuAl₂(101)", "family": "joints between two conductors", "design": {"substrate": "CuAl2", "film": "NbN P-6m2", "fit": 1}, "method": "One abrupt interface between two stoichiometric slabs in vacuum, at 0 K, with the film strained to the substrate. Indices are on the axes of each space group's standard setting. Each crystal was relaxed beforehand in r²SCAN+rVV10 in VASP. The learned potential PET-MAD ranked its faces and endings, and with D3 chose the arrangement, and but for magnetic metals and some other magnets set the film's thinning and inner displacements and each slab's far face, which DFT holds as they are. r²SCAN+rVV10 in our DFT code (PAW, 480 eV, dipole correction) relaxed up to 6 Å on each side of the interface, and the same atoms of each slab alone, for up to three pairs of endings. The values are those of the pair with the highest work of separation less the cost of its two cuts, which is the potential's less what the bare slabs gain in DFT.", "check_against_measurements": {"summary": "The works were compared with published values for 30 pairs. The 6 pairs of solid elements, whose values rest on estimated surface energies, were 0.27 J/m² off (root mean square), but the 24 of a metal on a carbide, nitride or boride, mostly measured as liquid drops and then raised by 28% (the median by which the solid metals' calculated surface energies exceed their liquids' measured surface tensions), were 1.3 J/m² too high on average, and their differences hardly beat predicting none (1.15 against 1.26 J/m²). The work functions of 41 faces, nearly all of elements, were 0.31 eV off, and 0.11 eV too low on average. Works between other compounds, and the distance, are unchecked. About a fifth of the library was added after this comparison: most of its magnets, ordered alloys and semimetals, every crystal of over 24 atoms, and those with Pr, Nd or a noble gas.", "properties": {"work of separation": {"bar": "missed, with an error in a change of 1.18 J/m², against a bar of 0.45 and 1.44 for predicting no change", "least_change_taken_as_resolved": "1.45 J/m²"}, "contact potential": {"bar": "missed, with an error in a change of 0.41 eV, against a bar of 0.30 and 0.82 for predicting no change", "least_change_taken_as_resolved": "0.45 eV"}}}, "warnings": ["Nothing tests how far the two crystals would react in time, or whether this interface could be grown. Other faces, endings or oxygen contents can give very different values."], "substrate": {"formula": "CuAl2", "space_group": "I4/mcm", "lattice_lengths_A": [5.99, 5.99, 4.791], "face": "(101)", "cells_in_the_ending": 1, "outer_planes_before_relaxing": "Al, Cu at 0.3 Å, Al at 0.7 Å, Al at 1.9 Å", "on_the_relaxed_bare_face": "each element's outermost atom lies at a depth of 0.0 Å for Al and 0.3 Å for Cu", "bare_work_function_eV": 4.68}, "film": {"formula": "NbN", "space_group": "P-6m2", "lattice_lengths_A": [2.948, 2.948, 2.873], "face": "(10-11)", "cells_in_the_ending": 1, "outer_planes_before_relaxing": "Nb, N at 0.3 Å, Nb at 1.9 Å, N at 2.2 Å", "on_the_relaxed_bare_face": "each element's outermost atom lies at a depth of 0.0 Å for Nb and 0.3 Å for N", "note": "The lattice lengths are the unstrained crystal's, and the bare levels the strained film's.", "bare_work_function_eV": 3.53}, "fit": "4 cells of NbN(10-11) on 2 of CuAl₂(101), with [1-210] along [010], in 45.9 Å² and 98 atoms; the film is strained by +1.6% and −0.2% in the plane and −0.2% along its normal", "values": {"work_of_separation_J_per_m2": 3.0, "shortest_distance_across_A": 2.01, "contact_potential_eV": -1.15}, "standard_errors": {}, "definitions": {"work_of_separation_J_per_m2": "The energy to part the interface into two relaxed slabs, with the film still strained.", "shortest_distance_across_A": "The shortest distance between an atom of the substrate and one of the film.", "contact_potential_eV": "The film's work function less the substrate's, on the bare faces that join."}, "search": ["the learned potential PET-MAD, with D3's dispersion, relaxed 32 placings, and has a work of separation of 3.23 J/m² for this one", "CuAl₂ ends, before relaxing and in one cell of its face, in Al, Cu at 0.3 Å, Al at 0.7 Å, Al at 1.9 Å", "NbN ends, before relaxing and in one cell of its face, in Nb, N at 0.3 Å, Nb at 1.9 Å, N at 2.2 Å"], "other_endings": [], "bonding": "shortest distance across 2.01 Å (N–Al, the film's atom first); contacts within 1.17 times their covalent radii and 0.7 Å of both atoms' shortest: N–Al 4.4 per nm² at 2.01–2.05 Å, Nb–Cu 6.5 per nm² at 2.62–2.70 Å, Nb–Al 13.1 per nm² at 2.86–3.31 Å", "structure": {"cell_A": [[-3.687, 4.721, 0.0], [-6.045, -4.721, 0.0], [0.0, 0.0, 38.4]], "symbols": "Al Cu Al Al Cu Al Al Cu Al Al Cu Al Al Cu Al Al Cu Al Al Cu Al Al Cu Al Al Cu Al Al Cu Al Al Cu Al Al Cu Al Al Cu Al Al Cu Al N Nb N Nb N Nb N Nb N Nb N Nb N Nb N Nb N Nb N Nb N Nb N Nb N Nb N Nb N Nb N Nb N Nb N Nb N Nb N Nb N Nb N Nb N Nb N Nb N Nb N Nb N Nb N Nb", "substrate_atoms": 42, "positions_from_the_learned_potential_A": [[-8.77, -0.97, 6.55], [-3.09, 1.37, 6.74], [-6.68, -2.74, 7.12], [-6.76, -0.26, 8.31], [-4.35, 0.36, 8.66], [-3.16, 2.56, 9.02], [-6.83, -2.77, 10.17], [-5.58, -0.56, 10.54], [-3.14, 0.11, 10.86], [-3.17, 2.53, 12.05], [-6.78, -1.5, 12.39], [-0.66, 0.7, 12.73], [-3.17, 0.1, 13.89], [-1.91, 2.29, 14.29], [-5.53, -1.8, 14.58], [-0.66, 0.66, 15.76], [-3.11, 1.31, 16.12], [-8.1, -1.19, 16.52], [-4.95, -2.04, 18.45], [-4.45, 0.08, 17.59], [-2.06, 0.35, 18.23], [-3.91, -0.97, 6.55], [-7.96, 1.37, 6.74], [-5.5, 1.98, 7.12], [-1.89, -0.26, 8.31], [-9.22, 0.36, 8.66], [-4.34, -2.16, 9.02], [-5.65, 1.95, 10.17], [-4.4, 4.16, 10.54], [-8.01, 0.11, 10.86], [-4.35, -2.19, 12.05], [-1.92, -1.5, 12.39], [-5.52, 0.7, 12.73], [-8.03, 0.09, 13.92], [-3.14, -2.43, 14.23], [-4.34, 2.96, 14.56], [-5.6, 0.68, 15.59], [-8.0, 1.35, 16.18], [-2.84, -1.36, 16.39], [-4.33, 2.58, 17.98], [-9.27, 0.35, 17.99], [-6.71, 0.58, 18.41], [-8.53, 0.92, 31.85], [-4.61, -1.73, 31.6], [-6.93, 2.16, 30.03], [-8.65, 0.82, 29.73], [-5.49, -2.41, 28.13], [-6.97, 2.13, 27.81], [-3.8, -1.09, 26.23], [-5.54, -2.45, 25.91], [-7.9, 1.41, 24.31], [-3.86, -1.13, 24.0], [-6.46, -3.18, 22.45], [-7.94, 1.36, 22.03], [-4.8, -1.89, 20.48], [-4.34, 0.41, 20.16], [-4.58, 2.1, 31.85], [-4.35, 4.18, 31.6], [-2.98, 3.34, 30.03], [-4.71, 2.0, 29.73], [-5.23, 3.49, 28.13], [-3.03, 3.31, 27.81], [-9.59, 0.09, 26.23], [-5.28, 3.46, 25.91], [-3.96, 2.59, 24.34], [-9.62, 0.06, 24.01], [-6.23, 2.71, 22.42], [-4.01, 2.55, 22.13], [-4.53, 4.03, 20.71], [-6.57, -3.27, 20.24], [-6.68, -1.44, 31.85], [-6.46, 0.63, 31.6], [-5.08, -0.2, 30.03], [-6.81, -1.54, 29.73], [-7.33, -0.05, 28.13], [-5.13, -0.23, 27.81], [-5.65, 1.27, 26.23], [-7.38, -0.09, 25.91], [-6.06, -0.95, 24.32], [-5.7, 1.23, 24.0], [-8.31, -0.81, 22.41], [-6.1, -0.99, 22.03], [-6.66, 0.47, 20.46], [-2.51, -1.95, 20.16], [-2.74, -0.26, 31.85], [-2.51, 1.81, 31.6], [-1.14, 0.98, 30.03], [-2.87, -0.36, 29.73], [-3.39, 1.13, 28.13], [-1.19, 0.95, 27.81], [-7.75, -2.27, 26.23], [-3.44, 1.1, 25.91], [-2.12, 0.23, 24.35], [-7.78, -2.3, 24.01], [-4.39, 0.35, 22.42], [-2.16, 0.19, 22.13], [-2.69, 1.68, 20.66], [-8.4, -0.93, 20.17]], "relaxed_positions_A": [[-8.77, -0.97, 6.55], [-3.09, 1.37, 6.74], [-6.68, -2.74, 7.12], [-6.76, -0.26, 8.31], [-4.35, 0.36, 8.66], [-3.16, 2.56, 9.02], [-6.83, -2.77, 10.17], [-5.58, -0.56, 10.54], [-3.14, 0.11, 10.86], [-3.17, 2.53, 12.05], [-6.78, -1.5, 12.39], [-0.66, 0.7, 12.73], [-3.17, 0.11, 13.89], [-1.9, 2.3, 14.31], [-5.54, -1.76, 14.59], [-0.65, 0.66, 15.8], [-3.09, 1.3, 16.13], [-8.12, -1.16, 16.52], [-4.82, -2.04, 18.53], [-4.47, 0.11, 17.64], [-2.03, 0.26, 18.2], [-3.91, -0.97, 6.55], [-7.96, 1.37, 6.74], [-5.5, 1.98, 7.12], [-1.89, -0.26, 8.31], [-9.22, 0.36, 8.66], [-4.34, -2.16, 9.02], [-5.65, 1.95, 10.17], [-4.4, 4.16, 10.54], [-8.01, 0.11, 10.86], [-4.35, -2.19, 12.05], [-1.92, -1.5, 12.39], [-5.52, 0.7, 12.73], [-8.04, 0.09, 13.93], [-3.14, -2.43, 14.22], [-4.33, 3.0, 14.58], [-5.6, 0.71, 15.64], [-8.01, 1.37, 16.16], [-2.9, -1.35, 16.38], [-4.36, 2.62, 17.91], [-9.23, 0.38, 18.05], [-6.71, 0.59, 18.48], [-8.5, 0.94, 31.91], [-4.58, -1.7, 31.66], [-6.9, 2.19, 30.09], [-8.63, 0.84, 29.79], [-5.46, -2.38, 28.18], [-6.94, 2.16, 27.86], [-3.77, -1.06, 26.29], [-5.51, -2.42, 25.96], [-7.87, 1.44, 24.37], [-3.83, -1.11, 24.06], [-6.42, -3.14, 22.49], [-7.91, 1.4, 22.1], [-4.77, -1.85, 20.53], [-4.29, 0.46, 20.23], [-4.55, 2.12, 31.91], [-4.32, 4.2, 31.66], [-2.95, 3.37, 30.09], [-4.68, 2.02, 29.79], [-5.2, 3.52, 28.18], [-3.0, 3.34, 27.86], [-9.56, 0.12, 26.29], [-5.25, 3.48, 25.96], [-3.93, 2.62, 24.4], [-9.59, 0.09, 24.07], [-6.19, 2.74, 22.47], [-3.97, 2.59, 22.21], [-4.49, 4.07, 20.79], [-6.56, -3.23, 20.29], [-6.65, -1.42, 31.91], [-6.43, 0.66, 31.66], [-5.05, -0.17, 30.09], [-6.78, -1.52, 29.79], [-7.3, -0.02, 28.18], [-5.1, -0.2, 27.86], [-5.62, 1.3, 26.29], [-7.35, -0.06, 25.96], [-6.03, -0.92, 24.37], [-5.67, 1.25, 24.06], [-8.27, -0.77, 22.47], [-6.07, -0.96, 22.1], [-6.62, 0.5, 20.52], [-2.44, -1.91, 20.24], [-2.71, -0.24, 31.91], [-2.48, 1.84, 31.66], [-1.11, 1.01, 30.09], [-2.84, -0.34, 29.79], [-3.36, 1.16, 28.18], [-1.16, 0.98, 27.86], [-7.72, -2.24, 26.29], [-3.41, 1.12, 25.96], [-2.08, 0.26, 24.4], [-7.75, -2.27, 24.07], [-4.35, 0.38, 22.48], [-2.13, 0.22, 22.21], [-2.65, 1.73, 20.77], [-8.39, -0.9, 20.25]], "largest_force_eV_per_A": 0.033}, "run_times": ["structure search with the learned potential PET-MAD and D3 (98 atoms): 111 s on 16 vCPUs (Intel Xeon).", "r²SCAN+rVV10 relaxation of a slab in our DFT code, 3 runs (42 to 98 atoms): 49 to 161 s each on 16 vCPUs (AMD EPYC).", "r²SCAN+rVV10 single point of a slab in our DFT code, 3 runs (42 to 98 atoms): 28 to 130 s each on 16 vCPUs (AMD EPYC)."]}